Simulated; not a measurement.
{"formula": "Ti3AuGa2", "space_group": "P4/mmm", "property": "magnetic ground state among collinear orders", "method": {"name": "r²SCAN", "program": "dft", "known_error": "On metals with no moment on V to Ni or in an f shell in our tests, it told rightly whether a magnet has a net moment or is an antiferromagnet in 4 of 7, gave moments to 7 of 18 that have no magnetic order, and made weak magnets' moments several times too large. Its competing phases and elements may have used any of our builds. Put on one zero, their energies agreed within 0.13 meV per atom in nine of ten, but about one magnetic run in fifty ended in another state."}, "notes": ["The moments are spins alone, and a site's is that within a sphere whose radius is about 0.4 of its atom's shortest bond.", "A label such as Ti2 counts that element's sites, in the structure's order.", "The values with spin–orbit coupling rest on a further run, with no atom moved and the spins started along c. All the others leave it out.", "r²SCAN can give a metal moments that are too large, or that the real one lacks, and can choose the wrong order."], "caution": "Some of these results are doubtful; see the notes after them.", "structure": {"cell": {"a": 2.841, "c": 11.819}, "sites": [["Ti", "1a", 0, 0, 0], ["Ti", "2g", 0, 0, 0.3266], ["Au", "1d", 0.5, 0.5, 0.5], ["Ga", "2h", 0.5, 0.5, 0.1643]], "relaxed_in": "r²SCAN", "starting_structure": "a calculated one from the Alexandria database"}, "values": {"magnetic_order": "antiferromagnetic", "kind_of_order_is_decided_in_this_method": true, "net_moment_μB_per_formula_unit": 0.0, "site_moments_μB": {"Ti2": [0.52, -0.52]}, "with_spin_orbit": {"sizes_of_spin_moments_μB": {"Ti": {"from": 0.02, "to": 0.52}}}, "without_it_on_the_same_k_points": {"sizes_of_spin_moments_μB": {"Ti": {"from": 0.01, "to": 0.52}}}, "list_of_orders": [{"order": "spins opposed in none of the Ti2–Ti2 pairs at 2.85 Å, none at 4.04 Å, all at 4.06 Å and none at 7.72 Å (0.8 μB on Ti)", "energy_meV_per_magnetic_atom": -4.2}, {"order": "spins opposed in none of the Ti2–Ti2 pairs at 2.85 Å, none at 4.04 Å, all at 4.06 Å and all at 7.72 Å (0.8 μB on Ti)", "energy_meV_per_magnetic_atom": -2.7}, {"order": "the ground state's order (spins opposed in half of the Ti2–Ti2 pairs at 2.85 Å, half at 4.04 Å, all at 4.06 Å and none at 7.72 Å)", "energy_meV_per_magnetic_atom": -1.0}, {"order": "spins opposed in none of the Ti2–Ti2 pairs at 2.85 Å, none at 4.04 Å, none at 4.06 Å and all at 7.72 Å (0.7 μB on Ti)", "energy_meV_per_magnetic_atom": -0.1}, {"order": "parallel spins (0.7 μB on Ti)", "energy_meV_per_magnetic_atom": 0}]}, "ground_state": {"method": "r²SCAN", "program": "dft", "energy_above_hull_meV_per_atom": 17}, "notes_on_the_results": {"notes": ["By their coarse meshes of k-points, the list's energies can be several meV off.", "Spins are opposed in half of the Ti2–Ti2 pairs at 2.84 Å and in half at 4.02 Å.", "This is the lowest state found from 15 collinear starts. The list's distances and energies, per magnetic atom, are from rougher runs with fewer k-points, on the structure relaxed from parallel spins. With the two compared states relaxed and with the full k-points, this state lies 6.0 meV per magnetic atom below parallel spins. The order that is lowest in the list ends 2.9 meV per magnetic atom above this one. The list leaves out further states, from +11.2 up. The atoms that count as magnetic here are 2/3 of the Ti.", "In its magnetic order, a distortion shifts atoms by up to 0.02 Å, which is averaged out in the structure that is given."]}}